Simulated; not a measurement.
{"formula": "Mg4Pd2Sn3", "space_group": "C2/m", "property": "relaxed structure and formation energy", "method": {"name": "r²SCAN", "program": "dft", "known_error": "On alloys and other crystals with few anions or none in our tests, it missed measured formation enthalpies by 0.05 eV per atom and volumes by 1.5% on average. Its competing phases and elements may have used any of our builds. Put on one zero, their energies agreed within 0.13 meV per atom in nine of ten, but about one magnetic run in fifty ended in another state."}, "notes": ["A learned potential took the relaxation's first steps, and DFT finished it. No distortion of lower symmetry was looked for, except any that an order of spins or orbitals brings, so the crystal may be unstable against one.", "The values with spin–orbit coupling rest on a further run, with no atom moved. All the others leave it out.", "The hull is built from a list of measured and predicted phases of these elements, in the same method. Most of those were relaxed by a learned potential and then loosely by DFT, which in a few left the potential's cell as it was.", "In our tests the cohesive energies of 22 transition metals missed by 0.4 eV per atom on average, and a compound carries its elements' errors in proportion.", "The states at the Fermi level are averaged over about 0.1 eV.", "A label such as Mg1 counts that element's sites, in the structure's order.", "The formation energy is relative to hcp Mg, fcc Pd (ferromagnetic in r²SCAN, unlike the real metal; the moments lower that metal by about 10 meV per Pd atom) and grey Sn.", "Our list of phases has no other structure of this formula, so none was compared.", "r²SCAN puts grey tin, the reference for Sn, about 0.1 eV per atom too far below white tin, the metal (against the real difference in Mehl et al., arXiv:2010.07168). So a metal's formation energy can be about 0.1 eV too high for each Sn atom, as our fit to measured intermetallics also finds, with a wide scatter. That changes its energy above the hull only where elemental Sn is a competing phase."], "values": {"formation_energy_eV_per_atom": -0.373, "energy_above_hull_meV_per_atom": 81, "cohesive_energy_eV_per_atom": 3.13, "band_gap_eV": 0.0, "states_at_fermi_level_per_eV_per_atom": 0.35, "unenhanced_sommerfeld_coefficient_mJ_per_K2_per_mol_of_atoms": 0.84, "density_g_per_cm3": 5.99, "volume_Å3_per_atom": 20.53, "magnetic_order": "none", "formation_energy_with_spin_orbit_eV_per_atom": -0.371, "band_gap_with_spin_orbit_eV": 0.0, "states_at_fermi_level_with_spin_orbit_per_eV_per_atom": 0.35, "dimensions_of_bonding": 3, "is_polar": false, "nearest_neighbours_Å": {"Mg–Pd": 2.76, "Pd–Sn": 2.77}, "neighbours": {"Mg1": "3 Pd (1 at 2.76 and 2 at 3.18 Å), 5 Sn at 2.95 to 3.06 Å and 4 Mg (2 at 3.11 and 2 at 3.16 Å) [distorted cuboctahedron]", "Mg2": "3 Pd (1 at 2.77, 1 at 2.84 and 1 at 2.96 Å), 5 Sn (2 at 2.97, 2 at 3.21 and 1 at 3.56 Å) and 3 Mg (1 at 3.09 and 2 at 3.16 Å) [2 more Sn at 4.20 Å]", "Pd": "6 Mg at 2.76 to 3.18 Å and 4 Sn (2 at 2.77 and 2 at 2.80 Å)", "Sn1": "4 Pd at 2.77 Å, 6 Mg (2 at 3.06 and 4 at 3.21 Å) and 2 Sn at 3.23 Å", "Sn2": "2 Pd at 2.80 Å, 7 Mg (6 at 2.95 to 3.04 and 1 at 3.56 Å) and 1 Sn at 3.23 Å [2 more Mg at 4.20 Å]"}, "shortest_distances_of_other_pairs_Å": {"Pd–Pd": 3.23}, "lowest_mixture_of_other_formulas": [{"formula": "MgPdSn", "space_group": "F-43m", "share_of_atoms": 0.667, "formation_energy_eV_per_atom": -0.55, "structure_is_from": "OQMD"}, {"formula": "Mg2Sn", "space_group": "Fm-3m", "share_of_atoms": 0.333, "formation_energy_eV_per_atom": -0.26, "structure_is_from": "the Materials Project"}], "energy_above_that_mixture_meV_per_atom": 81}, "structure": {"cell": {"a": 14.211, "b": 4.504, "c": 5.794, "beta": 94.9}, "sites": [["Mg", "4i", 0.2115, 0, 0.1513], ["Mg", "4i", 0.4142, 0, 0.6465], ["Pd", "4i", 0.405, 0, 0.1346], ["Sn", "2a", 0, 0, 0], ["Sn", "4i", 0.1639, 0, 0.6456]], "relaxed_in": "r²SCAN", "before_relaxation": {"source": "a calculated one from the Alexandria database", "space_group": "C2/m", "cell": {"a": 14.225, "b": 4.592, "c": 5.803, "beta": 95.31}, "sites": [["Mg", "4i", 0.2118, 0, 0.1514], ["Mg", "4i", 0.4136, 0, 0.6446], ["Pd", "4i", 0.4046, 0, 0.1344], ["Sn", "2a", 0, 0, 0], ["Sn", "4i", 0.1651, 0, 0.6434]]}}, "notes_on_the_results": {"notes": ["No lower state came from starting with parallel or opposed spins."]}, "run_times": {"relaxation_and_ground_state": ["The learned potential PET-MAD, first guess at the structure, which DFT may not use (9 atoms): 18 s on 4 vCPUs (AMD EPYC).", "r²SCAN single point, 3 runs (9 atoms): from 12 s (192 k-points, light settings) to 15 s (50 k-points, spin-polarised) on 4 vCPUs (AMD EPYC), summing to 41 s.", "r²SCAN single point, 8 runs: from 7 s (9 atoms, 192 k-points, spin-polarised, light settings) to 16 s (18 atoms, 96 k-points, spin-polarised, light settings) on 16 vCPUs (AMD EPYC), summing to 89 s.", "r²SCAN relaxation, 2 runs (9 atoms): 14 s (200 k-points, 6 steps) and 16 s (540 k-points, 4 steps) on 16 vCPUs (AMD EPYC).", "r²SCAN single point with band energies (9 atoms, 240 k-points, bands at 314 k-points): 11 s on 16 vCPUs (AMD EPYC).", "r²SCAN single point with density of states (9 atoms, 135 k-points, 1,080-point k-mesh for the density of states): 15 s on 16 vCPUs (Intel Xeon).", "r²SCAN+SOC single point with density of states (9 atoms, 135 k-points, 1,080-point k-mesh for the density of states): 38 s on 16 vCPUs (AMD EPYC).", "Together these used 53 vCPU-minutes."]}}